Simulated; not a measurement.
{"formula": "Ba2PdCu3", "space_group": "Fmmm", "property": "optical response and colour of a metal", "method": {"name": "r²SCAN", "program": "dft", "known_error": "In our tests on 21 metals, its reflectance near 633 nm missed the measured one by 4 percentage points in the median, but by 19 to 28 in copper, TiN and AuAl₂, and in an earlier test by 38 in VN."}, "notes": ["The spectrum is that of independent particles, without local fields or spin–orbit coupling. The free electrons' damping isn't calculated, but taken as 0.1 eV. The transitions between bands are smeared by 0.1 eV, and their lifetimes, which would smooth peaks and dips, are left out.", "A reflectance is a flat surface's at normal incidence, and the colour is that of its mirror reflection in daylight. They and ε are means over polarisations. The film is free-standing and has that mean ε, and the sunlight is AM1.5G. The sphere is far smaller than the wavelength, and a value for a range is a mean over photon energy.", "r²SCAN puts the filled d bands of Cu too high, so any transitions from them begin too low, in a true metal by some tenths of an eV.", "The lowest plasmon is taken as the first energy at which ε₁ rises through zero with an ε₂ under 2, or under 5 if that zero is sharp. The strongest peak of energy loss can lie far higher."], "values": {"unscreened_plasma_energy_of_free_electrons_eV": 3.8, "least_unscreened_plasma_energy_over_polarisations_eV": 2.98, "polarisation_of_plasmon_and_onset": "along a", "lowest_plasmon_eV": 6.54, "interband_onset_eV": null, "reflectance_percent": {"450 nm": 48, "550 nm": 44, "633 nm": 46, "650 nm": 46}, "permittivity_at_633_nm": {"ε1": 0.89, "ε2": 12}, "interband_ε2": {"0.5 eV": 14, "0.75 eV": 16, "1 eV": 21, "1.25 eV": 20, "1.5 eV": 15, "2 eV": 12, "3 eV": 9.0, "5 eV": 3.4}, "colour_CIELAB": {"L*": 73, "a*": 1, "b*": -2, "C*": 3}, "sunlight_absorbed_by_an_opaque_piece_percent": 50, "daylight_through_a_10_nm_film_percent": 35, "width_of_hyperbolic_range_eV": 0.0, "absorption_of_a_small_sphere_in_water_um2_per_um3": {"400 to 700 nm": 20, "700 to 1350 nm": 7.8}, "mean_interband_ε2_from_800_to_2500_nm": 18}, "structure": {"cell": {"a": 8.751, "b": 8.958, "c": 15.157}, "sites": [["Ba", "8f", 0.25, 0.25, 0.25], ["Ba", "8h", 0, 0.2468, 0], ["Pd", "8i", 0, 0, 0.1662], ["Cu", "8i", 0, 0, 0.3365], ["Cu", "16n", 0.2444, 0, 0.4183]], "relaxed_in": "r²SCAN", "starting_structure": "a calculated one from the Alexandria database"}, "ground_state": {"method": "r²SCAN", "program": "dft", "energy_above_hull_meV_per_atom": 57, "magnetic_order": "none"}, "notes_on_the_results": {"notes": ["The free electrons' plasma energy is 3.80 eV (4.2 along a, 3.0 along b and 4.1 along c). The plasmon is given for light polarised along a, where the crystal conducts best. That polarisation's ε₁ first rises through zero at 0.87 eV, but with an ε₂ of 24 that is too damped to count as a plasmon. The lowest zero that is sharp, or has little loss, is the plasmon at 6.54 eV. By axis, the lowest plasmons are: 6.54 eV (a zero at 0.87 eV is too damped) along a, 7.96 eV (a zero at 0.88 eV is too damped) along b and 6.55 eV (a zero at 0.89 eV is too damped) along c.", "Up to 8 eV, the mean ε₂ of the transitions between bands has a local peak of 23 at 1.1 eV. For light polarised along a, the ε₂ of the transitions between bands is already over 1 at 0.3 eV, the lowest energy that is looked at, so no onset is given. A clear window, in which it stays under 1 just above the plasmon, is looked for only where the plasmon lies under 5 eV.", "At 633 nm, by axis, ε is −2.0 + 14i along a, 6.7 + 9.7i along b and −2.1 + 14i along c. Depending on the polarisation, it reflects 50% along a, 36% along b and 51% along c, a contrast of 15 points.", "The absorption of a small sphere of it in water has no strong, clear peak between 0.5 and 5 eV, but rises to 162 μm² per μm³ by 5 eV. The sphere's plasmon needs ε₁ near −3.5 and a small ε₂.", "From 1.09 eV to 4.26 eV, ε₁ is negative for one polarisation and positive for another, and that is the widest of several such stretches. But to count as hyperbolic it has to be larger in size than ε₂ in both, and no such range is 0.05 eV wide. Within that stretch it comes nearest at 2.84 eV, where ε is −4.2 + 9.5i along a, 3.7 + 8.7i along b and −4.2 + 10i along c."]}, "run_times": {"this_property": ["r²SCAN single point with independent-particle optics (12 atoms, 200 k-points, 100-point k-mesh for the optics, 209 bands, k·p interpolation between the k-points): 2.6 min on 4 vCPUs (AMD EPYC)."]}}